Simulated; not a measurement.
{"formula": "Sr2NiRuO6", "space_group": "I4/m", "property": "orbital make-up of the electronic states", "method": {"name": "r²SCAN+U (U = 2.4 eV on Ni), with Löwdin's projections of the states", "program": "our DFT code", "known_error": "In our tests on eleven compounds of Cr to Ni, VASP's U, which acts on other orbitals than our DFT code's, gave the d states 1 to 9 points more of the valence edge, in one made the lowest empty state another band's, and moved the d states' centre up by up to 0.4 eV and the anion's p down by up to 0.6 in the five where those were compared, while another choice of orbitals often changes a share by 10 to 60% of itself."}, "notes": ["Our DFT code projects the states on free atoms' orbitals, made orthogonal by Löwdin's method, and our own script averages over energy, so counts and shares are approximate.", "A shell's centre is the mean energy of the middle 80% of its filled states, over all its element's atoms, and its marks are the means around their 10% and 90% points. Its count includes its share of the bonds, so a formally empty shell has one too.", "What a shell has below the lowest energy that is counted, as in the 2s bands of N, O and F, is left out, so its count can be short.", "Energies are from the Fermi level, and states are counted down to −12 eV. A shell may have gaps between its marks, so its centre is a mean and needn't be a level. Weight in a distant band can pull a mark far out, and the centre too.", "The U lowers the filled states of the shell that it acts on and raises the empty ones, so these figures depend on its size.", "Densities of states are of both spins, and are converged to about 5%, except beside narrow peaks and in dips. Those at the Fermi level are averaged over about 0.1 eV, so beside a steep edge they take in its tail.", "The rest of the states lies in shells that aren't named, such as most elements' outer s, or in no orbital, as between the atoms. Most metals' empty p shells aren't projected on, so their neighbours' counts and shares take in part of that weight.", "The empty d shell of Sr is projected on for the shares, and not for the counts.", "The d shell of Sr is wide enough to take in part of the neighbours' states, so its weight at the Fermi level can be too high.", "The remaining notes are on the crystal's structure and ground state.", "r²SCAN+U can choose the wrong magnetic order, or give one to a crystal that really has none."], "caution": "The crystal's structure or ground state is in some doubt; see the notes after the results.", "values": {"filled_shells": {"Ni 3d": {"electrons_per_atom": 8.1, "centre_eV": -3.2, "lower_mark_eV": -5.7, "upper_mark_eV": -1.0}, "Ru 4d": {"electrons_per_atom": 5.4, "centre_eV": -4.92, "lower_mark_eV": -6.6, "upper_mark_eV": -0.6}, "O 2p": {"electrons_per_atom": 5.0, "centre_eV": -2.85, "lower_mark_eV": -5.9, "upper_mark_eV": -0.9}}, "states_at_the_fermi_level_per_eV_per_atom": 0.48, "mean_states_per_eV_per_atom_in_ranges_from_the_fermi_level": {"−1.5 to 0 eV": 0.75, "−0.3 to 0 eV": 0.5, "0 to 0.3 eV": 0.32, "0 to 1.5 eV": 0.26}, "shares_at_the_fermi_level_percent": {"O 2p": 56, "Ru 4d": 37, "Sr 4d": 3, "Ni 3d": 2, "the rest": 3}, "states_at_the_fermi_level_per_eV_per_atom_of_its_element": {"Sr 4d": 0.073, "Ni 3d": 0.087, "Ru 4d": 1.77, "O 2p": 0.45}}, "structure": {"cell": {"a": 5.502, "c": 7.936}, "sites": [["Sr", "4d", 0, 0.5, 0.25], ["Ni", "2a", 0, 0, 0], ["Ru", "2b", 0, 0, 0.5], ["O", "4e", 0, 0, 0.2575], ["O", "8h", 0.2231, 0.2917, 0]], "relaxed_in": "r²SCAN+U (U = 2.4 eV on Ni)", "starting_structure": "a calculated one from the Alexandria database"}, "ground_state": {"method": "r²SCAN+U", "program": "our DFT code", "energy_above_hull_meV_per_atom": 8, "magnetic_order": "ferromagnetic"}, "notes_on_the_results": {"notes": ["Within 1.5 eV of the Fermi level the density of states, per eV and atom and averaged over about 0.1 eV, is highest (1.42) at −1.35 eV. It stays above half of that from −2.18 to −0.68 eV, which reaches beyond those 1.5 eV. Unaveraged, it is under 0.002, as in a gap or a very light band, from about +0.38 to +0.68 eV.", "The remaining notes are on the crystal's structure and ground state.", "The Ru ions lie on a symmetry axis and, by a rough count from the net moment, may have their d level partly filled. Uniform strains that split it led to no clearly lower state, but no run started from a Jahn–Teller distortion that alternates from ion to ion. So r²SCAN+U could have missed a gap that needs such a distortion, or an order of the orbitals or charges.", "The electrons with a U may settle in several states, and this is the lowest that a search found in this cell.", "The crystal comes out as a metal with its U, which suits insulators: a U favours moments, and an order of charges or orbitals that would open a gap can be missed.", "The ground state leaves out spin–orbit coupling, which is strong on Ru, and can change or remove the moments, and with them the order and any gap."]}, "run_times": {"this_property": ["Our DFT code, r²SCAN+U single point with density of states, 2 runs (10 atoms, 9×9×9 k-mesh, 17×17×17 k-mesh for the density of states, spin-polarised): 50 to 80 s each on 16 vCPUs (AMD EPYC).", "Of these, the runs added for the analysis of the shells (methods run: r²SCAN+U) used 21 vCPU-minutes.", "Of these, the runs added for the analysis of the Fermi level (methods run: r²SCAN+U) used 13 vCPU-minutes.", "A calculation may also rest on runs that weren't added for it."]}}